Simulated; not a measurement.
{"formula": "Pd4Ga3Si", "space_group": "R3", "property": "plasma frequency and Fermi velocity", "method": {"name": "r²SCAN", "program": "The DFT code and BoltzTraP2 26.3.1", "known_error": "In our tests on 28 metals, its plasma frequencies missed the measured ones by 13% in the median and were mostly too high, most of all in the magnets Fe and FeSn, at 1.7 and 2.6 times the measured."}, "notes": ["BoltzTraP2 interpolated the bands from 342 irreducible k-points. The sums over the Fermi surface are at 300 K, without spin–orbit coupling. The plasma frequency is Drude's, unscreened. All electrons are taken to have one mean free path λ, which isn't calculated. Correlations that make electrons heavier are left out."], "structure": {"cell": {"a": 6.959, "c": 8.325}, "sites": [["Pd", "3a", 0, 0, 0], ["Pd", "9b", 0.0265, 0.2596, 0.4917], ["Ga", "9b", 0.1097, 0.7101, 0.9173], ["Si", "3a", 0, 0, 0.7073]], "relaxed_in": "r²SCAN", "starting_structure": "a calculated one, made by putting other elements into a structure from the Materials Project or the Crystallography Open Database and relaxing it with the learned potential PET-OMat"}, "values": {"plasma_frequency_eV": 4.65, "rms_fermi_velocity_1e5_m_per_s": 8.0, "resistivity_times_mean_free_path_1e-16_ohm_m2": 18.9, "lowest_plasma_frequency_eV": 4.62, "highest_plasma_frequency_eV": 4.71, "resistivity_times_mean_free_path_along_best_axis_1e-16_ohm_m2": 18.8, "resistivity_times_mean_free_path_along_worst_axis_1e-16_ohm_m2": 19.0}, "ground_state": {"method": "r²SCAN", "program": "dft", "energy_above_hull_meV_per_atom": 9, "magnetic_order": "none"}, "notes_on_the_results": {"notes": ["The plasma frequency is 4.62 eV in the ab plane and 4.71 along c, with a root mean square of 4.65. On their own k-mesh, these sums have 0.19 states per eV and atom at the Fermi level.", "The resistivity times λ is 18.8 × 10⁻¹⁶ Ω m² in the ab plane and 19.0 along c, with a harmonic mean of 18.9."]}, "run_times": {"this_property": ["r²SCAN single point with band energies (8 atoms, 432 k-points, bands at 120 k-points): 31 s on 4 vCPUs (AMD EPYC).", "r²SCAN single point with band energies, 2 runs (8 atoms, 432 k-points): 15 s (bands at 342 k-points) and 16 s (bands at 320 k-points) on 16 vCPUs (AMD EPYC).", "BoltzTraP2, band interpolation and Boltzmann transport, 2 runs (8 atoms, 3 bands): 6 s (120 irreducible k-points) and 6 s (342 irreducible k-points) on 4 vCPUs (AMD EPYC).", "Together these used 11 vCPU-minutes."]}}